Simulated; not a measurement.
{"property": "hyperfine couplings of a paramagnetic defect, as ESR and ENDOR would see them", "host": "silicon", "formula": "Si", "defect": "Ge on a site of Si next to an interstitial Cr", "symbol": "Ge_Si–Cr_i", "charge": 1, "spin_S": "5/2", "method": "Every coupling is calculated by DFT, and not measured, in the plane-wave PAW program VASP 6.6.1 (a patched build), with the tensors as in Szász, Hornos, Marsman and Gali (Phys. Rev. B 88, 075202). Each is under its method's name: the screened hybrid HSE06; DD-PBE0, an unscreened hybrid with a share of 1/ε∞ = 0.089 of exact exchange (with ε∞ from HSE06 in our DFT code); the meta-GGA r²SCAN; or the GGA PBEsol. With less exact exchange a trapped carrier tends to spread further. The cell has 216 sites, on r²SCAN's lattice from our DFT code, with the Γ point alone, a cutoff of 400 eV and the PAW files Cr_pv, Ge_GW and Si_GW. The starting structure and the spin came from an earlier search over sites, shapes and spins, in r²SCAN and HSE06 in our DFT code. HSE06 relaxed it at that spin, aiming at forces under 0.05 eV/Å. Each method was then made self-consistent at that one structure and spin, from HSE06's orbitals. To show the one k-point's error, which is probably smaller in the hybrids, PBEsol was also run on a 2×2×2 Monkhorst–Pack mesh. The contact term includes VASP's perturbative term for the core's polarisation at Cr, which VASP finds with a GGA's potential in every method. It leaves out the frozen core's polarisation at Ge and Si. No quadrupole coupling is given for Ge, as the field gradient there depends too much on the PAW file or on spin–orbit coupling. No zero-field splitting is given, since this method can't give one for spins on heavier atoms or on separate anions. The calculation is scalar-relativistic, with no spin–orbit coupling, and so has no g shift and no orbital term. It has no vibrations either. Nuclear spins, moments and abundances are from EasySpin's table, after Stone (IAEA INDC(NDS)-0658 and 0650).", "lab_check": "For transition-metal guests' own nuclei, the method missed its check against 28 measured couplings: HSE06's median error in a coupling's size was 39%, with 8 within 30%. DD-PBE0's was 39%, r²SCAN's 51% and PBEsol's 48%. Even the 16 d³ and d⁵ ions of V to Fe, which have little orbital moment, were all too small in size in HSE06, by 30 to 57%. The 5 d⁷ and d⁸ ions of Co, Ni and Cu, whose orbital term is left out, were all too large, by 15 to 216%. For nuclei other than transition-metal guests' own, the method passed its check against 73 measured couplings of 45 centres: HSE06's median error in a coupling's size was 7%, with 65 within 30%. DD-PBE0's was 7%, r²SCAN's 10% and PBEsol's 19%. HSE06's median error in 16 measured quadrupole couplings' sizes was 8%, and 58 of 71 centres had the point group of their source's model. Signs weren't checked, and many of the measured values were read from abstracts or from others' tables. Another 8 measured centres have no finished calculation.", "known_error": "In tests in HSE06 on a few centres, the largest coupling of the atom with the most spin changed by up to 7% in a cell twice as large (5 centres, in SiC, AlN, Si₃N₄ and HfO₂), by up to 3% with a higher cutoff and finer grids (9 centres), and by under 1% when relaxed further (10). In the first two of those tests, weaker couplings changed by up to 11% and 6%. All of those were at the Γ point. For five more centres in smaller cells of InGaZnO₄, In₂O₃ and ZnO, three of them at a mean-value point, the higher cutoff and finer grids changed none by over 4%. In narrower gaps the spin reaches further, and the errors are larger: for Se⁺ in Si, in PBEsol, 512 sites on a mesh changed the nearest Si's coupling by about 20%, and a weaker one by over a factor of two. Each PAW file was tested on a few small radicals or free ions, against all-electron X2C in PySCF in the same functional, with the coupling's operator by our own code. Each isotope below has VASP's error in a for the worst test with s-like spin, and for the worst with pure p or d spin, whose a comes from polarisation alone, where there was such a test. Those errors are percentages of the all-electron HSE06 value, and a positive one lies on the side away from zero. With p or d spin, much of r²SCAN's and PBEsol's difference from HSE06 in a is this error in the core's treatment, so b and the atoms' spins compare the functionals more fairly. The field gradients weren't tested in that way. Quadrupole couplings of B, Zn, Ga, Ge and In may be somewhat off. Searching 61 defects again, with three times the random moves, found a lower state at 7 of their 183 stable charges (4%).", "definitions": "Couplings are for H = S·A·I, with the state's whole spin S, and include the sign of the isotope's magnetic moment. The isotropic part a is the contact term. The axial part b is half of the dipolar principal value of largest size, so an axial tensor has a + 2b along its axis and a − b across it. At g = 2, 28.0 MHz splits a line by 1 mT. Vzz is the electric field gradient's principal value of largest size, and η is |Vxx − Vyy|/|Vzz|. In the methods other than HSE06, b and Vzz are from the principal values whose axes lie nearest to HSE06's. An atom's spin is the net spin, in electrons, of all the space that is nearer to it than to any other atom, so a vacancy's is shared among its neighbours. The parts by angular momentum are those within its PAW sphere, which misses much of a diffuse orbital and can take in some of a neighbour's. Places are in Å from the defect's middle. They and the axes are in the Cartesian frame of the primitive cell below. A small v is a vacancy.", "notes": ["Spin lies in the d shell of Cr. Except in high-spin d⁵ and octahedral d³, the missing orbital term can change its couplings by up to a factor of three, or even their sign."], "structure_in_HSE06": {"in_words": "One Ge lies on a 4-fold site of Si, with 4 Si at 2.39 to 2.47 Å and 1 Cr at 2.78 Å. One Cr lies between the sites, with 9 Si at 2.47 to 2.76 Å and 1 Ge at 2.78 Å. Those two atoms are 2.78 Å apart.", "atoms_as_element_x_y_z_spin": ["Ge 0.00 -1.39 0.00 0.05", "Cr 0.00 1.39 0.00 3.98", "Si -1.40 -2.74 -1.40 0.01", "Si 1.40 -2.74 1.40 0.01", "Si -1.45 -0.02 1.45 0.09", "Si 1.45 -0.02 -1.45 0.09", "Si 1.43 2.81 1.43 0.09", "Si -1.43 2.81 -1.43 0.09", "Si 0.00 4.13 0.00 0.05", "Si 0.00 1.39 2.76 0.05", "Si -2.76 1.39 0.00 0.05", "Si 2.76 1.39 0.00 0.05", "Si 0.00 1.39 -2.76 0.05"]}, "spin_on_all_atoms_by_element": {"HSE06": {"Cr": 3.98, "Ge": 0.05, "Si": 0.97}, "DD-PBE0": {"Cr": 3.71, "Ge": 0.06, "Si": 1.24}, "r²SCAN": {"Cr": 3.76, "Ge": 0.05, "Si": 1.19}, "PBEsol": {"Cr": 3.32, "Ge": 0.06, "Si": 1.62}, "PBEsol on the mesh": {"Cr": 3.45, "Ge": 0.06, "Si": 1.49}}, "isotopes": {"⁵³Cr": {"I": "3/2", "γ/2π_MHz/T": -2.411, "Q_barn": -0.15, "natural_abundance_percent": 9.501, "tests_on_radicals": {"with pure d spin": {"all_electron_a_in_HSE06_MHz": 62.9, "VASP's_error_percent": {"HSE06": 1, "r²SCAN": 27, "PBEsol": 7}}}}, "⁷³Ge": {"I": "9/2", "γ/2π_MHz/T": -1.49, "Q_barn": -0.19, "natural_abundance_percent": 7.73, "tests_on_radicals": {"with s-like spin": {"all_electron_a_in_HSE06_MHz": -209, "VASP's_error_percent": {"HSE06": 1, "r²SCAN": -2, "PBEsol": 1}}, "with pure p spin": {"all_electron_a_in_HSE06_MHz": -60.2, "VASP's_error_percent": {"HSE06": -3, "r²SCAN": -14, "PBEsol": 0}}, "VASP's_error_in_b_in_HSE06_percent": 1}}, "²⁹Si": {"I": "1/2", "γ/2π_MHz/T": -8.465, "natural_abundance_percent": 4.6832, "tests_on_radicals": {"with s-like spin": {"all_electron_a_in_HSE06_MHz": -416, "VASP's_error_percent": {"HSE06": 1, "r²SCAN": -5, "PBEsol": 2}}, "with pure p spin": {"all_electron_a_in_HSE06_MHz": -145, "VASP's_error_percent": {"HSE06": 3, "r²SCAN": -15, "PBEsol": 8}}, "VASP's_error_in_b_in_HSE06_percent": -1}}}, "about_the_shells": "No symmetry was imposed on the runs. The approximate point group has those of the crystal's operations that keep the nearby atoms within 0.07 Å (0.2 Å in a flexible network, if its bonds match), and the main spins and their couplings within 15%, in HSE06 or on a mesh if one was run. Spins and tensors are averaged over it, since the supercell and its k-point often have less symmetry than the defect. Where they split like nuclei by more than that, the group found is too low. A shell is the nuclei of one element that lie about as far from the defect's middle and whose principal values match within about 5% of the largest, by symmetry or by chance. Its values are their mean, and its place, neighbours and axis are those of one of them. Only the defect's own atoms, those with the most spin and the most strongly coupled are given, and none that lies nearly as close to the defect's image in the next cell. The values are for one frozen structure, whose spin can be gathered on fewer atoms than ESR finds. A real centre that hops or tunnels between like distortions shows their average, and one on another of the host's sites may differ.", "approximate_point_group": "C2v", "shells": [{"nucleus": "⁵³Cr", "count": 1, "role": "the defect's own and the one with the most spin in HSE06", "place_Å": "0.00 1.39 0.00", "neighbours": "9 Si at 2.47 to 2.76 Å and 1 Ge at 2.78 Å", "spin_on_each_atom": {"HSE06": 3.982, "DD-PBE0": 3.706, "r²SCAN": 3.757, "PBEsol": 3.317, "PBEsol on the mesh": 3.453}, "spin_in_its_sphere_in_HSE06": {"s": 0.033, "p": 0.038, "d": 3.732}, "isotropic_a_MHz": {"HSE06": 17.9, "DD-PBE0": 15.4, "r²SCAN": 8.06, "PBEsol": 14.0, "PBEsol on the mesh": 14.2}, "core's_part_of_a_in_HSE06_MHz": 42.7, "axial_b_MHz": {"HSE06": -0.08, "DD-PBE0": -0.07, "r²SCAN": -0.07, "PBEsol": -0.04, "PBEsol on the mesh": -0.06}, "principal_values_in_HSE06_MHz": [18.0, 18.0, 17.7], "axis_of_b_in_HSE06": "0.00 1.00 0.00", "quadrupole_coupling_eQVzz/h_MHz": {"HSE06": 0.43, "DD-PBE0": 0.17, "r²SCAN": 0.12, "PBEsol": -0.36, "PBEsol on the mesh": -0.06}}, {"nucleus": "⁷³Ge", "count": 1, "role": "the defect's own", "place_Å": "0.00 -1.39 0.00", "from_the_nearest_atom_with_the_most_spin_Å": 2.78, "neighbours": "4 Si at 2.39 to 2.47 Å and 1 Cr at 2.78 Å", "spin_on_each_atom": {"HSE06": 0.046, "DD-PBE0": 0.055, "r²SCAN": 0.05, "PBEsol": 0.063, "PBEsol on the mesh": 0.059}, "spin_in_its_sphere_in_HSE06": {"p": 0.01, "d": 0.004}, "isotropic_a_MHz": {"HSE06": 0.02, "DD-PBE0": 0.3, "r²SCAN": 0.09, "PBEsol": 0.46, "PBEsol on the mesh": 0.16}, "axial_b_MHz": {"HSE06": -0.7, "DD-PBE0": -0.75, "r²SCAN": -0.79, "PBEsol": -0.79, "PBEsol on the mesh": -0.73}, "principal_values_in_HSE06_MHz": [-1.38, 1.05, 0.41], "axis_of_b_in_HSE06": "0.71 0.00 -0.71"}, {"nucleus": "²⁹Si", "count": 2, "place_Å": "-1.45 -0.02 1.45", "from_the_nearest_atom_with_the_most_spin_Å": 2.49, "neighbours": "3 Si at 2.33 to 2.41 Å, 1 Ge at 2.46 Å and 1 Cr at 2.49 Å", "spin_on_each_atom": {"HSE06": 0.088, "DD-PBE0": 0.106, "r²SCAN": 0.104, "PBEsol": 0.126, "PBEsol on the mesh": 0.119}, "spin_in_its_sphere_in_HSE06": {"s": -0.004, "p": 0.016, "d": 0.009}, "isotropic_a_MHz": {"HSE06": 8.26, "DD-PBE0": 6.88, "r²SCAN": 6.54, "PBEsol": 4.36, "PBEsol on the mesh": 4.95}, "axial_b_MHz": {"HSE06": 0.67, "DD-PBE0": 0.91, "r²SCAN": 0.9, "PBEsol": 1.1, "PBEsol on the mesh": 0.96}, "principal_values_in_HSE06_MHz": [9.61, 7.66, 7.52], "axis_of_b_in_HSE06": "0.58 0.58 -0.58"}, {"nucleus": "²⁹Si", "count": 2, "place_Å": "-1.43 2.81 -1.43", "from_the_nearest_atom_with_the_most_spin_Å": 2.47, "neighbours": "4 Si at 2.33 to 2.42 Å and 1 Cr at 2.47 Å", "spin_on_each_atom": {"HSE06": 0.092, "DD-PBE0": 0.111, "r²SCAN": 0.109, "PBEsol": 0.13, "PBEsol on the mesh": 0.123}, "spin_in_its_sphere_in_HSE06": {"s": -0.004, "p": 0.017, "d": 0.009}, "isotropic_a_MHz": {"HSE06": 8.14, "DD-PBE0": 6.77, "r²SCAN": 6.54, "PBEsol": 4.25, "PBEsol on the mesh": 4.9}, "axial_b_MHz": {"HSE06": 0.68, "DD-PBE0": 0.92, "r²SCAN": 0.9, "PBEsol": 1.12, "PBEsol on the mesh": 0.99}, "principal_values_in_HSE06_MHz": [9.49, 7.55, 7.38], "axis_of_b_in_HSE06": "-0.58 0.58 -0.58"}, {"nucleus": "²⁹Si", "count": 2, "place_Å": "-2.78 -1.39 2.78", "from_the_nearest_atom_with_the_most_spin_Å": 4.82, "neighbours": "4 Si at 2.33 to 2.35 Å", "spin_on_each_atom": {"HSE06": 0.01, "DD-PBE0": 0.016, "r²SCAN": 0.012, "PBEsol": 0.024, "PBEsol on the mesh": 0.023}, "spin_in_its_sphere_in_HSE06": {"s": 0.002, "d": 0.002}, "isotropic_a_MHz": {"HSE06": -3.64, "DD-PBE0": -3.9, "r²SCAN": -4.07, "PBEsol": -3.8, "PBEsol on the mesh": -4.35}, "axial_b_MHz": {"HSE06": -0.25, "DD-PBE0": -0.37, "r²SCAN": -0.31, "PBEsol": -0.51, "PBEsol on the mesh": -0.44}, "principal_values_in_HSE06_MHz": [-4.13, -3.4, -3.39], "axis_of_b_in_HSE06": "0.56 0.61 -0.56"}, {"nucleus": "²⁹Si", "count": 2, "place_Å": "-2.78 4.16 -2.78", "from_the_nearest_atom_with_the_most_spin_Å": 4.8, "neighbours": "4 Si at 2.33 to 2.35 Å", "spin_on_each_atom": {"HSE06": 0.008, "DD-PBE0": 0.014, "r²SCAN": 0.01, "PBEsol": 0.022, "PBEsol on the mesh": 0.021}, "spin_in_its_sphere_in_HSE06": {"s": 0.002, "p": -0.002, "d": 0.002}, "isotropic_a_MHz": {"HSE06": -3.24, "DD-PBE0": -3.44, "r²SCAN": -3.52, "PBEsol": -3.28, "PBEsol on the mesh": -3.91}, "axial_b_MHz": {"HSE06": -0.18, "DD-PBE0": -0.3, "r²SCAN": -0.23, "PBEsol": -0.43, "PBEsol on the mesh": -0.37}, "principal_values_in_HSE06_MHz": [-3.61, -3.06, -3.06], "axis_of_b_in_HSE06": "-0.58 0.58 -0.58"}, {"nucleus": "²⁹Si", "count": 1, "place_Å": "0.00 4.13 0.00", "from_the_nearest_atom_with_the_most_spin_Å": 2.74, "neighbours": "4 Si at 2.35 to 2.42 Å and 1 Cr at 2.74 Å", "spin_on_each_atom": {"HSE06": 0.054, "DD-PBE0": 0.064, "r²SCAN": 0.061, "PBEsol": 0.073, "PBEsol on the mesh": 0.07}, "spin_in_its_sphere_in_HSE06": {"s": -0.001, "p": 0.007, "d": 0.004}, "isotropic_a_MHz": {"HSE06": 1.67, "DD-PBE0": 1.94, "r²SCAN": 2.14, "PBEsol": 1.71, "PBEsol on the mesh": 1.23}, "axial_b_MHz": {"HSE06": -1.45, "DD-PBE0": -1.59, "r²SCAN": -1.67, "PBEsol": -1.67, "PBEsol on the mesh": -1.54}, "principal_values_in_HSE06_MHz": [3.36, 2.89, -1.23], "axis_of_b_in_HSE06": "0.71 0.00 0.71"}, {"nucleus": "²⁹Si", "count": 4, "place_Å": "-4.09 2.76 1.37", "from_the_nearest_atom_with_the_most_spin_Å": 4.53, "neighbours": "4 Si at 2.35 to 2.36 Å", "spin_on_each_atom": {"HSE06": 0.008, "DD-PBE0": 0.01, "r²SCAN": 0.008, "PBEsol": 0.011, "PBEsol on the mesh": 0.011}, "spin_in_its_sphere_in_HSE06": {"s": 0.001, "p": 0.001, "d": 0.001}, "isotropic_a_MHz": {"HSE06": -2.28, "DD-PBE0": -2.78, "r²SCAN": -2.88, "PBEsol": -3.34, "PBEsol on the mesh": -3.3}, "axial_b_MHz": {"HSE06": -0.2, "DD-PBE0": -0.2, "r²SCAN": -0.19, "PBEsol": -0.18, "PBEsol on the mesh": -0.19}, "principal_values_in_HSE06_MHz": [-2.68, -2.14, -2.01], "axis_of_b_in_HSE06": "0.80 -0.42 -0.43"}], "agreement_between_methods": {"about": "Each is against HSE06. The overlap is 1 − Σ|s − s′|/Σ(|s| + |s′|) over all atoms, and is 1 where their spins are the same. The counts and the mean are over the shells above that have a principal value of 5 MHz or more in HSE06, and the mean is of the changes' sizes, in the principal value whose axis lies nearest to that of HSE06's largest.", "DD-PBE0": {"overlap_of_the_atoms'_spins": 0.94, "shells_with_the_same_sign_of_a": "3 of 3", "same_strongest_shell": true, "mean_change_in_the_largest_principal_value_percent": 11}, "r²SCAN": {"overlap_of_the_atoms'_spins": 0.95, "shells_with_the_same_sign_of_a": "3 of 3", "same_strongest_shell": false, "mean_change_in_the_largest_principal_value_percent": 27}, "PBEsol": {"overlap_of_the_atoms'_spins": 0.87, "shells_with_the_same_sign_of_a": "3 of 3", "same_strongest_shell": true, "mean_change_in_the_largest_principal_value_percent": 28}}, "host_crystal": {"space_group": "Fd-3m", "primitive_cell_Å": ["0.0000 2.7221 -2.7221", "-2.7221 -2.7221 0.0000", "0.0000 2.7221 2.7221"], "supercell_matrix": [[-3, -6, -3], [-3, 0, 3], [-3, 0, -3]], "nearest_image_Å": 16.3}, "run_times": ["a rough start in PBEsol or PBEsol+U, an HSE06 relaxation, and the couplings in HSE06 and then in the three other methods, and in PBEsol on a mesh, in VASP (217 atoms): 9,202 s on 32 vCPUs (AMD EPYC)."]}